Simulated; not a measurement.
{"formula": "Sc6P5Se", "space_group": "C2/m", "property": "orbital make-up of the electronic states", "method": {"name": "r²SCAN, with Löwdin's projections of the states", "program": "our DFT code", "known_error": "In our tests on 61 crystals, our DFT code and VASP agreed within 0.05 eV on a centre and 1 point on a share nine times in ten, but another choice of orbitals often changes a share by 10 to 60% of itself, and typically moves a centre by 0.1 eV, or by 0.3 for an early metal's d and 0.7 for a metal's p."}, "notes": ["Our DFT code projects the states on free atoms' orbitals, made orthogonal by Löwdin's method, and our own script averages over energy, so counts and shares are approximate.", "A shell's centre is the mean energy of the middle 80% of its filled states, over all its element's atoms, and its marks are the means around their 10% and 90% points. Its count includes its share of the bonds, so a formally empty shell has one too.", "Energies are from the Fermi level, and states are counted down to −17 eV. A shell may have gaps between its marks, so its centre is a mean and needn't be a level. Weight in a distant band can pull a mark far out, and the centre too.", "Densities of states are of both spins, and are converged to about 5%, except beside narrow peaks and in dips. Those at the Fermi level are averaged over about 0.1 eV, so beside a steep edge they take in its tail.", "The rest of the states lies in shells that aren't named, such as most elements' outer s, or in no orbital, as between the atoms. Most metals' empty p shells aren't projected on, so their neighbours' counts and shares take in part of that weight.", "The d shell of Sc is wide enough to take in part of the neighbours' states, so its weight in the filled states and at the Fermi level can be too high.", "These states are calculated without spin–orbit coupling, which would split Se 4p."], "values": {"filled_shells": {"Sc 3d": {"electrons_per_atom": 1.8, "centre_eV": -3.18, "lower_mark_eV": null, "upper_mark_eV": -1.3}, "P 3p": {"electrons_per_atom": 4.1, "centre_eV": -3.1, "lower_mark_eV": -4.8, "upper_mark_eV": -1.9}, "Se 4p": {"electrons_per_atom": 4.7, "centre_eV": -4.48, "lower_mark_eV": -5.4, "upper_mark_eV": -2.7}}, "states_at_the_fermi_level_per_eV_per_atom": 0.17, "mean_states_per_eV_per_atom_in_ranges_from_the_fermi_level": {"−1.5 to 0 eV": 0.11, "−0.3 to 0 eV": 0.14, "0 to 0.3 eV": 0.22, "0 to 1.5 eV": 0.47}, "shares_at_the_fermi_level_percent": {"Sc 3d": 80, "P 3p": 12, "Se 4p": 2, "the rest": 6}, "states_at_the_fermi_level_per_eV_per_atom_of_its_element": {"Sc 3d": 0.28, "P 3p": 0.049, "Se 4p": 0.04}}, "structure": {"cell": {"a": 6.541, "b": 11.323, "c": 6.541, "beta": 109.45}, "sites": [["Sc", "4i", 0.2416, 0, 0.7553], ["Sc", "8j", 0.2429, 0.1719, 0.2443], ["P", "2a", 0, 0, 0], ["P", "4g", 0, 0.336, 0], ["P", "4h", 0, 0.1671, 0.5], ["Se", "2d", 0, 0.5, 0.5]], "relaxed_in": "r²SCAN", "starting_structure": "a calculated one from the Alexandria database"}, "ground_state": {"method": "r²SCAN", "program": "our DFT code", "energy_above_hull_meV_per_atom": 0, "magnetic_order": "none"}, "notes_on_the_results": {"notes": ["Part of Sc 3d lies far down, among the s bands, which pull its lower mark down to −8.1 eV, so that isn't given as a value.", "Within 1.5 eV of the Fermi level the density of states, per eV and atom and averaged over about 0.1 eV, is highest (0.87) at the upper end of that range. Within 1.5 eV of the Fermi level it is lowest (0.078) at −0.95 eV."]}, "run_times": {"this_property": ["Our DFT code, r²SCAN single point with density of states (12 atoms, 294 k-points, 1,584-point k-mesh for the density of states): 44 s on 16 vCPUs (AMD EPYC)."]}}